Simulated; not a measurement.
{"formula": "Re3Se4Cl", "space_group": "P-1", "property": "electric field gradients and quadrupole couplings", "method": {"name": "r²SCAN+rVV10", "program": "dft", "known_error": "In our tests on 74 crystals, 83 quadrupole couplings of various elements lay typically 10% from the measured ones, and within 25% four times in five, though small ones can be far off."}, "notes": ["The gradients are for atoms at rest. Vzz is the tensor's principal value of largest size. A coupling is the size of eQVzz/h, for the isotope's tabulated quadrupole moment Q (Stone, IAEA, INDC(NDS)-0833, 2021). A site's number counts its element's sites in the structure's order. The gradients are calculated with harder PAW data than usual, which can change the gradients at elements other than Re by about a tenth.", "Spin–orbit coupling is left out, which can move the gradients at and beside Re. In our tests it moved some heavy elements' by next to nothing, and Bi's in Bi₂Se₃ by over half.", "The remaining notes are on the crystal's structure and ground state.", "The gap in r²SCAN+rVV10 is typically 20 to 30% too narrow, by our tests."], "caution": "Some of these results are doubtful; see the notes after them.", "values": {"sites": {"Re1": {"Vzz_1e21_V_per_m2": -13.1, "asymmetry": 0.68, "Vzz_axis": "towards a neighbouring Se", "isotope": "187Re", "quadrupole_coupling_size_MHz": 616, "highest_NQR_line_MHz": 172}, "Re2": {"Vzz_1e21_V_per_m2": -13.0, "asymmetry": 0.1, "Vzz_axis": "towards a neighbouring Cl", "isotope": "187Re", "quadrupole_coupling_size_MHz": 610, "highest_NQR_line_MHz": 183}, "Re3": {"Vzz_1e21_V_per_m2": 6.78, "asymmetry": 0.74, "Vzz_axis": "at 87° to its shortest bond (to Se)", "isotope": "187Re", "quadrupole_coupling_size_MHz": 318, "highest_NQR_line_MHz": 87.8}, "Se1": {"Vzz_1e21_V_per_m2": 5.89, "asymmetry": 0.72}, "Se2": {"Vzz_1e21_V_per_m2": -4.34, "asymmetry": 0.91}, "Se3": {"Vzz_1e21_V_per_m2": -10.8, "asymmetry": 0.5}, "Se4": {"Vzz_1e21_V_per_m2": -11.8, "asymmetry": 0.49}, "Cl": {"Vzz_1e21_V_per_m2": 17.7, "asymmetry": 0.02, "isotope": "35Cl", "quadrupole_coupling_size_MHz": 35.0, "highest_NQR_line_MHz": 17.5}}}, "structure": {"cell": {"a": 6.611, "b": 6.654, "c": 8.84, "alpha": 76.84, "beta": 70.09, "gamma": 86.27}, "sites": [["Re", "2i", 0.1071, 0.2464, 0.4635], ["Re", "2i", 0.1588, 0.6277, 0.2831], ["Re", "2i", 0.2249, 0.538, 0.5695], ["Se", "2i", 0.0423, 0.3377, 0.1904], ["Se", "2i", 0.1699, 0.1732, 0.7367], ["Se", "2i", 0.2851, 0.8993, 0.393], ["Se", "2i", 0.4764, 0.4066, 0.3109], ["Cl", "2i", 0.3586, 0.7896, 0.0114]], "relaxed_in": "r²SCAN+rVV10", "starting_structure": "a calculated one from the Materials Project"}, "ground_state": {"method": "r²SCAN+rVV10", "program": "dft", "energy_above_hull_meV_per_atom": 0, "magnetic_order": "none"}, "notes_on_the_results": {"notes": ["By Löwdin's projections, Re1's d orbitals hold 5.91 electrons, and dxy + dx²−y² − (dxz + dyz)/2 − dz² is −0.08, with z along the axis of Vzz; Re2's d orbitals hold 5.80 electrons, and dxy + dx²−y² − (dxz + dyz)/2 − dz² is +0.11, with z along the axis of Vzz; Re3's d orbitals hold 5.91 electrons, and dxy + dx²−y² − (dxz + dyz)/2 − dz² is +0.03, with z along the axis of Vzz. These counts move charge from anions to cations, so they compare only between sites with like neighbours, and to about 0.03 electron. A positive imbalance makes Vzz more positive, but uneven p orbitals, which aren't counted, often outweigh it.", "Where the asymmetry is near 1, Vzz's sign and axis say little."]}, "run_times": {"this_property": ["r²SCAN+rVV10 single point with electric field gradients (16 atoms, 120 k-points, 800 eV cutoff): 83 s on 16 vCPUs (AMD EPYC).", "r²SCAN+rVV10 single point (16 atoms, 120 k-points): 25 s on 16 vCPUs (AMD EPYC).", "Together these used 29 vCPU-minutes."]}}